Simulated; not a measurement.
{"formula": "Cd2ZnS3", "space_group": "Imm2", "property": "point defect", "of": {"defect": "Zn on Cd's site"}, "method": {"name": "r²SCAN supercell at one k-point, searched from several starting structures in PBEsol, corrected for its size, and set against HSE06's band edges", "program": "VASP 6.6.1, with our DFT code for the band edges and the permittivity, and pydefect 0.10.1 for the correction"}, "notes": ["Charges from +2 to −2 were calculated, in a supercell of 48 atoms whose images lie 9.9 Å apart. There, at one mean-value k-point, away from Γ, VASP relaxed 17 defect structures with PBEsol, and then, with r²SCAN, the best at each charge that the defect held. A relaxation stops, often at its first step in the second functional, once it is predicted to gain under 4 meV more in the first or 8 meV in the second, and that gain is counted. One that runs out of steps may have up to 50 meV left. The size correction (after Kumagai and Oba) uses a static permittivity of 8.9 to 9.2 by axis.", "An electron that might trap itself beside it wasn't sought. Only the nearest neighbours are listed, so longer bonds may be left out.", "The remaining notes are on the crystal's structure and ground state.", "The gap in r²SCAN is typically 20 to 30% too narrow, by our tests."], "values": {"host_band_gap_eV": 2.37, "stable_charges": [0], "transition_levels": [], "formation_energy_with_fermi_level_at_valence_band_top_eV": {"+2": 0.92, "0": 0.05}, "formation_energy_with_fermi_level_in_mid_gap_eV": 0.05, "growth_for_these_energies": {"favours_the_defect": "most", "chemical_potentials_from_elements_at_0_K_eV": {"Zn": -0.34, "Cd": 0.0}, "in_equilibrium_with": ["the phases into which the crystal would decompose, in its place", "solid CdS from the Materials Project", "solid ZnS from the Materials Project"]}}, "structure": {"cell": {"a": 4.013, "b": 12.119, "c": 5.743}, "sites": [["Cd", "4d", 0, 0.3368, 0], ["Zn", "2a", 0, 0, 0.0013], ["S", "2b", 0, 0.5, 0.7219], ["S", "4d", 0, 0.1578, 0.7689]], "relaxed_in": "r²SCAN", "starting_structure": "a calculated one from the Alexandria database"}, "ground_state": {"method": "r²SCAN", "program": "our DFT code", "energy_above_hull_meV_per_atom": 12, "magnetic_order": "none"}, "notes_on_the_results": {"notes": ["Aligned by the mean electrostatic potential, HSE06's valence-band top lies 0.40 eV below r²SCAN's, and its conduction-band bottom 0.20 eV above r²SCAN's, whose gap is 1.76 eV with the supercell's settings. Unless it is said below, a deep level stays put while those edges move, so its depth changes by that edge's shift.", "The defect is neutral at every Fermi level, with no level in the gap. No positive state was found to be stable in the gap (though the crossing (+2/0) lies only 0.44 eV inside the valence band).", "At a charge of 0, it has 4 S at 2.36 to 2.39 Å, where Cd had 4 S at 2.54 Å.", "These energies put the crystal 12 meV per atom above its competing phases of other formulas, which is within the functional's error, so it is taken as level with them, which narrows the chemical potentials' range or fixes them."], "on_the_method": {"known_error": "This sort of defect wasn't checked systematically, but donors' levels deeper than 0.1 eV were 0.4 eV from measured ones on average, and anion vacancies' 0.6 eV; formation energies were 0.5 eV off for Schottky and Frenkel pairs, nearly all in halides, and a like calculation of neutral oxygen vacancies was 0.8 eV off."}}, "run_times": {"this_property": ["Our DFT code, r²SCAN single point (6 atoms, 64 k-points): 4 s on 4 vCPUs (Intel Xeon 6975P-C).", "Our DFT code, HSE06 single point (6 atoms, 72 k-points): 13 s on 16 vCPUs (AMD EPYC).", "Our DFT code, r²SCAN single point with band energies (6 atoms, 135 k-points, bands at 4 k-points): 7 s on 4 vCPUs (Intel Xeon 6975P-C).", "Our DFT code, r²SCAN DFPT Γ-point phonons, permittivity and Born charges with their ground state (6 atoms, 120 k-points, 540-point k-mesh for the density and further k-points of its own for the field's response): 2.2 min on 4 vCPUs (Intel Xeon 6975P-C).", "pydefect, finite-size charge corrections, 17 runs: 1 to 3 s each on 4 vCPUs, summing to 27 s.", "Its runs, timed or not, include those on the perfect crystal, and any on an element, but not those behind its hull of competing phases."]}}